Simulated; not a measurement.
{"title": "On β-ZrF₄(100) with one added ZrF₄ unit, one Zr atom takes 1 NH₂ in exchange for the surface's halide", "sort": "ligand exchange", "process": "A model of a step in thermal atomic layer etching. Materials and reagents are varied systematically, so this pair needn't be a known or workable etch.", "surface": "β-ZrF₄(100) with one added ZrF₄ unit. The reacting atom is the added Zr. As prepared it has 6 F as neighbours, of which 2 F are terminal. But the starting surface here is a rebuilt form that a search found, 0.06 eV below the prepared one in r²SCAN+rVV10, in which the Zr atom has 6 F as neighbours.", "notation": "Each energy is that of its equation's right side less the left, so it's negative where energy is released. What isn't in square brackets is a gas.", "series": [{"series": "On fluorides and fluorinated surfaces, a metal atom takes 1 NH₂ in exchange for the surface's halide", "what_changes": "the surface", "here": "β-ZrF₄(100) with one added ZrF₄ unit"}, {"series": "On β-ZrF₄(100) with one added ZrF₄ unit, one Zr atom takes 1 of an anionic ligand in exchange for the surface's halide", "what_changes": "the ligand", "here": "NH₂"}, {"series": "On β-ZrF₄(100) with one added ZrF₄ unit, one Zr atom takes one NH₂ after another", "what_changes": "their number", "here": 1}], "method": {"slab": "The slab was cut from the crystal, at r²SCAN+rVV10's lattice, as a stoichiometric and nonpolar one whose ending the learned potential PET-MAD chose. Both its sides were relaxed in r²SCAN+rVV10 before its lowest atoms were held. One formula unit was then put on top, in the lowest place that the potential found, as a model of a rough surface. A search with that potential then led to a lower form of its top, which DFT confirmed and relaxed. For this record DFT relaxed all but the 54 held atoms of the slab's 165 (Zr₃₃F₁₃₂), in a periodic cell of 12.59 by 12.59 Å at 75° (1.54 nm²) that is 35 Å high.", "dft": "Plane-wave PAW DFT in our DFT code, with a cutoff of 570 eV (around which the plane waves fade out), the Γ point alone, Gaussian smearing of 0.02 eV and a dipole correction. Each gas is one molecule in a box, at the same cutoff. Structures were converged on r²SCAN+rVV10's own forces, to 0.03 eV/Å unless a doubt says otherwise, by our optimiser, in which a learned potential only chooses the next point. Each energy is then a single point with a search for lower electronic states, magnetic ones included. The values in HSE06-D3(BJ), rev-vdW-DF2, RPBE and ωB97M-V are such single points on r²SCAN+rVV10's structures, and not those methods' own minima or saddles. RPBE has no dispersion term, so can put a state that dispersion binds, as it does a large adsorbed molecule, far too high.", "search": "Each changed surface was searched with the potential PET-MAD-S 1.6, learned from r²SCAN without spin, with D3(BJ) added, in 144 to 480 relaxations from random starts, short hot dynamics, ligands placed anew and hops of anions. Only forms in which every ligand is whole and bonded to the reacting atom, and no other metal atom has moved by over 1.6 Å, were counted. Those counts include a deeper search, from new starts and with more moves of anions, for the surface without its Zr atom and 4 F. The vacancy was also searched without the limit on moves, which gained 0.1 eV at most. More starts were then made from these states' forms and their relatives' (with other ligands, or more or fewer, on this slab or a like one), and most were first relaxed and ranked with a second learned potential. Such a start led DFT to the given form of [the starting surface] and [the surface with 1 NH₂ on its Zr atom and 1 F fewer]. This record's counts and times leave out that ranking, and the starts that weren't kept. Molecules' shapes and spins were searched with the learned potential OrbMol-v2. DFT relaxed the lowest one or few of each, and its own lowest is given. A lower form may exist.", "crystal": "The bulk crystal is ZrF₄ in the space group C2/c, relaxed in r²SCAN+rVV10, with a 3×3×4 mesh of k-points."}, "known_errors": ["This sort missed our check against the temperatures at which chlorosilanes and TiCl₄ begin to etch fluoride powders, which tests only an order. Over 17 cases, the energy of an atom's whole removal from one flat face in r²SCAN+rVV10 put 28 of 38 like pairs (74%) in the measured order, where the mark was 75% and chance gives 50%. Those cases rest on seven slabs, and no other ligand or sort of surface was tested.", "A search with twice the effort and another seed led DFT to a form of one of the changed surfaces over 0.1 eV lower in 11 of 46 repeated cases (by up to 1.33 eV). Those repeats were made without any deeper search. On halides, slabs with 1.5 to 2.1 times the atoms changed 12 cases' energies by 0.076 eV on average (2.1% of their mean size), and by at most 0.22. VASP, on the same structures and where it found the same total moments, changed 26 cases' energies by 0.035 eV on average (1.3% of their mean size), and by at most 0.18. A finer k-mesh changed 24 cases' energies by 0.007 eV on average (0.2% of their mean size), and by at most 0.08.", "With two or more ligands on the atom, one search alone can miss a far lower form. ", "Molecules and crystals passed our check of the changes between like cases, against measured or tabulated enthalpies, which include the vibrations that these energies lack. r²SCAN+rVV10's mean errors, with their shares of the enthalpies' mean size, were 0.17 eV (5%) for 19 sublimations of halides, 0.10 eV (9%) for 13 gaseous dimers and adducts, 0.31 eV (33%) for 9 gas reactions that each exchange two to four F for Cl (half of it from InF₃ alone) and 0.33 eV (35%) for 4 reactions that form gaseous acetylacetonates. In the first two groups its values mostly lie above the enthalpies. On r²SCAN+rVV10's structures the four shares were 4, 8, 50 and 52% in HSE06-D3(BJ); 11, 10, 39 and 46% in rev-vdW-DF2; 43, 42, 41 and 53% in RPBE; 4, 5, 35 and 24% in ωB97M-V.", "Energies are electronic ones, extrapolated to no smearing, with no zero-point, thermal or entropy terms and no spin–orbit coupling. They hold for this slab and coverage, and the slab's size wasn't varied for this case.", "These are differences between minima. No barrier was calculated, nor any decomposition of the ligands, and each gas is the one written molecule, though some would condense or form larger ones."], "values": [{"quantity": "energy to take up the last ligand from its acid", "definition": "[the starting surface] + NH₃ → [the surface with 1 NH₂ on its Zr atom and 1 F fewer] + HF", "eV": {"r²SCAN+rVV10": 0.67, "HSE06-D3(BJ)": 0.37, "rev-vdW-DF2": 0.43, "RPBE": 0.04, "ωB97M-V": 0.64}, "agreement": "The 4 methods with dispersion agree on the sign, and span 0.30 eV, or 45% of r²SCAN+rVV10's value. RPBE, without dispersion, has the same sign as r²SCAN+rVV10."}, {"quantity": "energy for the atom to leave with its ligands", "definition": "[the surface with 1 NH₂ on its Zr atom and 1 F fewer] → [the surface without its Zr atom and 4 F] + ZrF₃(NH₂)", "eV": {"r²SCAN+rVV10": 2.69, "HSE06-D3(BJ)": 2.35, "rev-vdW-DF2": 2.0, "RPBE": 0.35, "ωB97M-V": 2.7}, "agreement": "The 4 methods with dispersion agree on the sign, and span 0.70 eV, or 26% of r²SCAN+rVV10's value. RPBE, without dispersion, has the same sign as r²SCAN+rVV10."}, {"quantity": "energy for the atom to leave as its plain halide", "definition": "[the starting surface] → [the surface without its Zr atom and 4 F] + ZrF₄", "eV": {"r²SCAN+rVV10": 2.1, "HSE06-D3(BJ)": 1.54, "rev-vdW-DF2": 1.21, "RPBE": -0.87, "ωB97M-V": 2.12}, "agreement": "The 4 methods with dispersion agree on the sign, and span 0.91 eV, or 43% of r²SCAN+rVV10's value. RPBE, without dispersion, has the opposite sign to r²SCAN+rVV10."}, {"quantity": "energy of the whole removal from this site", "definition": "[the starting surface] + NH₃ → [the surface without its Zr atom and 4 F] + ZrF₃(NH₂) + HF", "eV": {"r²SCAN+rVV10": 3.36, "HSE06-D3(BJ)": 2.72, "rev-vdW-DF2": 2.43, "RPBE": 0.39, "ωB97M-V": 3.34}, "agreement": "The 4 methods with dispersion agree on the sign, and span 0.93 eV, or 28% of r²SCAN+rVV10's value. RPBE, without dispersion, has the same sign as r²SCAN+rVV10."}, {"quantity": "energy of the whole removal from the bulk crystal", "definition": "[one Zr atom's share of the bulk crystal] + NH₃ → ZrF₃(NH₂) + HF", "eV": {"r²SCAN+rVV10": 3.85, "HSE06-D3(BJ)": 3.46, "rev-vdW-DF2": 3.11, "RPBE": 1.63, "ωB97M-V": 3.84}, "agreement": "The 4 methods with dispersion agree on the sign, and span 0.74 eV, or 19% of r²SCAN+rVV10's value. RPBE, without dispersion, has the same sign as r²SCAN+rVV10."}], "notes": ["HSE06-D3(BJ), rev-vdW-DF2 and above all RPBE put the prepared surface below the rebuilt one, which shifts their values wherever only one side is rebuilt."], "states": {"about": "All of these are r²SCAN+rVV10's, unless a key names another method. An atom's number is its place in the cell, and a bonded neighbour is any atom within about 1.3 times the sum of the covalent radii. A slab's gap and edges are those of the whole thin slab at its k-points, surface states and underside included, so they aren't the material's own. Where a molecule has no bound empty level, its LUMO is a state of its box. The dipole is the whole cell's, and is positive where its positive end is on top. Numbers differ from state to state. Positions are those of the reacting atom, its ligands and their bonded neighbours, or of the atoms around a vacancy, with the vacuum along +z.", "each": [{"state": "the starting surface", "formula": "Zr₃₃F₁₃₂", "other_starts_relaxed_by_dft_lie_higher_by_eV": [0.06], "bonded_neighbours_Å": {"Zr161": "F164 1.88, F146 2.00, F165 2.04, F162 2.07, F141 2.07, F163 2.08"}, "bonds_that_tie_it_to_the_surface_Å": {"Zr161": [2.0, 2.04, 2.07, 2.07, 2.08]}, "bader_charges_e": {"Zr161": 2.88}, "gap_eV": {"r²SCAN+rVV10": 5.35, "HSE06-D3(BJ)": 6.89}, "band_edges_from_the_vacuum_eV": {"r²SCAN+rVV10": {"highest_filled": -10.2, "lowest_empty": -4.84}, "HSE06-D3(BJ)": {"highest_filled": -11.37, "lowest_empty": -4.48}}, "dipole_e_Å": 0.36, "positions_Å": "F141 9.02 8.54 17.37; F146 10.94 7.50 18.76; Zr161 9.47 8.69 19.39; F162 7.69 9.72 19.18; F163 10.50 10.39 18.79; F164 9.75 8.88 21.24; F165 8.31 7.00 19.41"}, {"state": "the surface with 1 NH₂ on its Zr atom and 1 F fewer", "formula": "Zr₃₃NH₂F₁₃₁", "other_starts_relaxed_by_dft_lie_higher_by_eV": [0.16, 0.17, 0.31, 0.32], "bonded_neighbours_Å": {"Zr161": "F163 1.88, F162 1.90, F146 2.09, F164 2.11, F141 2.16, N165 2.33"}, "bonds_that_tie_it_to_the_surface_Å": {"Zr161": [2.09, 2.11, 2.16]}, "ligands'_bonds_to_metal_atoms_Å": ["NH₂: N165–Zr23 2.23, N165–Zr161 2.33"], "rise_from_its_starting_place_Å": 0.41, "bader_charges_e": {"Zr161": 2.81, "N165": -1.34, "sum over the ligands": -0.54}, "gap_eV": {"r²SCAN+rVV10": 4.79, "HSE06-D3(BJ)": 5.98}, "band_edges_from_the_vacuum_eV": {"r²SCAN+rVV10": {"highest_filled": -9.88, "lowest_empty": -5.09}, "HSE06-D3(BJ)": {"highest_filled": -10.73, "lowest_empty": -4.75}}, "dipole_e_Å": 0.15, "positions_Å": "Zr23 11.17 11.19 17.02; F141 8.09 9.58 18.49; F146 10.57 7.73 18.23; Zr161 9.57 8.70 19.79; F162 8.74 9.80 21.09; F163 10.74 7.87 21.02; F164 8.28 7.08 19.38; N165 10.87 10.51 19.11; H166 10.52 11.27 19.70; H167 11.79 10.25 19.48"}, {"state": "NH₃", "formula": "NH₃", "bonded_neighbours_Å": {"H1": "N2 1.01"}, "bader_charges_e": {"H1": 0.35, "N2": -1.05}}, {"state": "HF", "formula": "HF", "bonded_neighbours_Å": {"H1": "F2 0.92"}, "bader_charges_e": {"H1": 0.72, "F2": -0.72}}, {"state": "the surface without its Zr atom and 4 F", "formula": "Zr₃₂F₁₂₈", "other_starts_relaxed_by_dft_lie_higher_by_eV": [0.28], "bonded_neighbours_Å": {"F141": "Zr21 1.88", "F160": "Zr23 1.87", "Zr21": "F141 1.88, F142 1.91, F114 2.12, F111 2.14, F127 2.17, F110 2.21, F128 2.25", "Zr30": "F147 1.87, F128 2.02, F117 2.04, F134 2.04, F139 2.05, F109 2.12", "Zr26": "F148 1.87, F118 2.07, F122 2.08, F120 2.08, F125 2.10, F126 2.15, F121 2.20", "Zr22": "8 F at 2.07 to 2.14"}, "gap_eV": {"r²SCAN+rVV10": 5.56, "HSE06-D3(BJ)": 7.06}, "dipole_e_Å": 0.02, "positions_Å": "Zr21 5.99 9.62 17.95; Zr22 8.85 8.41 15.14; Zr26 12.36 7.21 17.04; Zr30 7.30 5.73 17.91; F141 6.92 10.15 19.50; F160 11.33 11.30 18.92"}, {"state": "ZrF₃(NH₂)", "formula": "ZrNH₂F₃", "bonded_neighbours_Å": {"Zr1": "F2 1.91, F4 1.91, F3 1.91, N5 2.02"}, "bader_charges_e": {"Zr1": 2.67, "F2": -0.7, "F3": -0.71, "F4": -0.7, "N5": -1.34}, "homo_lumo_gap_eV": {"r²SCAN+rVV10": 5.22, "HSE06-D3(BJ)": 6.31}, "positions_Å": "Zr1 7.91 8.22 8.36; F2 7.33 9.71 7.31; F3 6.37 7.32 9.04; F4 9.01 8.69 9.85; N5 8.95 6.98 7.16; H6 8.87 6.92 6.15; H7 9.64 6.31 7.46"}, {"state": "ZrF₄", "formula": "ZrF₄", "bonded_neighbours_Å": {"Zr1": "F5 1.90, F3 1.90, F2 1.90, F4 1.90"}, "bader_charges_e": {"Zr1": 2.75, "F5": -0.69}}]}, "run_times": ["r²SCAN+rVV10 relaxation in our DFT code, with the learned potential PET-MAD choosing the steps, 11 runs (160 to 167 atoms): 61 to 189 s each on 16 vCPUs (AMD EPYC, AMD EPYC 9755, Intel Xeon, Intel Xeon 6975P-C).", "r²SCAN+rVV10 single point in our DFT code, with a search for lower electronic states, 11 runs (160 to 167 atoms): 142 to 409 s each on 16 vCPUs (AMD EPYC, AMD EPYC 9755, Intel Xeon).", "search for low forms with the learned potential PET-MAD and D3(BJ), 5 runs (160 to 167 atoms): 2,609 to 4,687 s each on 16 vCPUs (AMD EPYC, Intel Xeon).", "search for low forms with the learned potential PET-MAD and D3(BJ) (165 atoms): 3,458 s on 32 vCPUs (AMD EPYC).", "rev-vdW-DF2 single point in our DFT code, with a search for lower electronic states, 4 runs (160 to 167 atoms): 96 to 187 s each on 16 vCPUs (AMD EPYC, AMD EPYC 9755).", "RPBE single point in our DFT code, with a search for lower electronic states, 4 runs (160 to 167 atoms): 77 to 180 s each on 16 vCPUs (AMD EPYC, AMD EPYC 9755).", "HSE06-D3(BJ) single point in our DFT code, with a search for lower electronic states, 2 runs (165 to 167 atoms): 23 to 30 s each on one H100.", "ωB97M-V single point in our DFT code, with a search for lower electronic states, 2 runs (165 to 167 atoms): 79 to 83 s each on one H100.", "search for a molecule's low forms with the learned potential OrbMol-v2, 4 runs (2 to 7 atoms): 11 to 19 s each on 8 vCPUs (AMD EPYC, Intel Xeon).", "r²SCAN+rVV10 relaxation of a molecule in our DFT code, with the learned potential OrbMol-v2 choosing the steps, 4 runs (2 to 7 atoms): 12 to 36 s each on 16 vCPUs (AMD EPYC, Intel Xeon).", "r²SCAN+rVV10 single point of a molecule in our DFT code, with a search for lower electronic states, 4 runs (2 to 7 atoms): 32 to 114 s each on 8 vCPUs (AMD EPYC, Intel Xeon).", "rev-vdW-DF2 single point of a molecule in our DFT code, with a search for lower electronic states, 4 runs (2 to 7 atoms): 18 to 64 s each on 8 vCPUs (AMD EPYC, Intel Xeon).", "RPBE single point of a molecule in our DFT code, with a search for lower electronic states, 4 runs (2 to 7 atoms): 9 to 35 s each on 8 vCPUs (AMD EPYC, Intel Xeon).", "HSE06-D3(BJ) single point of a molecule in our DFT code, with a search for lower electronic states, 2 runs (2 to 4 atoms): 19 to 54 s each on 8 vCPUs (AMD EPYC, Intel Xeon).", "ωB97M-V single point of a molecule in our DFT code, with a search for lower electronic states, 2 runs (2 to 4 atoms): 66 to 191 s each on 8 vCPUs (AMD EPYC, Intel Xeon).", "HSE06-D3(BJ) single point in our DFT code, with a search for lower electronic states, 2 runs (160 atoms): 21 to 22 s each on one H200.", "ωB97M-V single point in our DFT code, with a search for lower electronic states, 2 runs (160 atoms): 59 to 61 s each on one H200.", "HSE06-D3(BJ) single point of a molecule in our DFT code, with a search for lower electronic states (7 atoms): 108 s on 16 vCPUs (Intel Xeon).", "ωB97M-V single point of a molecule in our DFT code, with a search for lower electronic states (7 atoms): 209 s on 16 vCPUs (Intel Xeon).", "HSE06-D3(BJ) single point of a molecule in our DFT code, with a search for lower electronic states (5 atoms): 12 s on one H200.", "ωB97M-V single point of a molecule in our DFT code, with a search for lower electronic states (5 atoms): 14 s on one H200.", "r²SCAN+rVV10 single point of the bulk crystal in our DFT code, with a search for lower electronic states (30 atoms): 18 s on 16 vCPUs (AMD EPYC).", "rev-vdW-DF2 single point of the bulk crystal in our DFT code, with a search for lower electronic states (30 atoms): 11 s on 16 vCPUs (AMD EPYC).", "RPBE single point of the bulk crystal in our DFT code, with a search for lower electronic states (30 atoms): 10 s on 16 vCPUs (AMD EPYC).", "HSE06-D3(BJ) single point of the bulk crystal in our DFT code, with a search for lower electronic states (30 atoms): 23 s on one H200.", "ωB97M-V single point of the bulk crystal in our DFT code, with a search for lower electronic states (30 atoms): 36 s on one H200."]}